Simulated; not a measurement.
{"formula": "LaTiO3", "space_group": "Pm-3m", "property": "core-level binding energy in X-ray photoemission", "of": {"line": "O 1s"}, "method": {"name": "HSE06 without the valence electrons' spin–orbit coupling, with a core electron lifted to the Fermi level on one atom in a supercell of 40 atoms, and the valence electrons relaxed (ΔSCF)", "program": "dft", "known_error": "In our tests without moments, this calculation in HSE06 missed 25 measured lines of B to Ti by 0.45 eV on average, mostly on the low side."}, "notes": ["The spins were started in the crystal's ferromagnetic order, but without its U.", "The energies are the calculation's own, with no measured line to set their scale. In the supercell, the DFT code's search for a lower state of the electrons was off. Satellites, vibrations and surfaces are left out.", "The remaining notes are on the crystal's structure and ground state.", "A real form can lie above another if it is made at high pressure or temperature. DFT can also misrank two forms, as r²SCAN puts rutile above anatase, and hcp Co above bcc.", "r²SCAN+U can choose the wrong magnetic order, or give one to a crystal that really has none.", "A U can give moments to a compound with one d electron that really has none, as it does the metal SrVO₃, and VO₂, whose ions really pair."], "caution": "Some of these results are doubtful; see the notes after them.", "structure": {"cell": {"a": 3.946}, "sites": [["La", "1a", 0, 0, 0], ["Ti", "1b", 0.5, 0.5, 0.5], ["O", "3c", 0, 0.5, 0.5]], "relaxed_in": "r²SCAN+U (U = 1.4 eV on Ti)", "starting_structure": "a calculated one from the Materials Project"}, "values": {"binding_energy_from_the_fermi_level_eV": null, "counted_from": "the Fermi level"}, "ground_state": {"method": "r²SCAN+U", "program": "dft", "energy_above_hull_meV_per_atom": 107, "magnetic_order": "ferromagnetic", "kind_of_order_is_decided_in_this_method": false}, "notes_on_the_results": {"notes": ["Without any hole, the electrons ended with other moments in HSE06, and so not in the crystal's own state. These numbers are that other state's, and aren't counted as this crystal's values.", "These are the figures that aren't counted. O 530.83 eV.", "The DFT code warns that with a hole the electrons may not have ended in the intended state or in the lowest, so that energy is less sure.", "The remaining notes are on the crystal's structure and ground state.", "The crystal lies 107 meV per atom above another structure of this formula, a measured one (COD 1532652) in space group Pnma.", "The magnetic order is undecided, since the lowest states are too close to rank with confidence.", "The crystal comes out as a metal with its U, which suits insulators: a U favours moments, and an order of charges or orbitals that would open a gap can be missed."]}, "run_times": {"this_property": ["HSE06 single point, 2 runs (5 atoms, 432 k-points, spin-polarised): 40 to 58 s each on 16 vCPUs.", "HSE06 ΔSCF core-level binding energy from a ground state and a core-hole run (40 atoms, 54 k-points, spin-polarised): 62 min on 32 vCPUs (AMD EPYC).", "r²SCAN+U single point (5 atoms, 432 k-points, spin-polarised): 17 s on 4 vCPUs (Intel Xeon).", "r²SCAN single point, 2 runs (5 atoms, 432 k-points, spin-polarised): 12 to 17 s each on 4 vCPUs (Intel Xeon).", "r²SCAN ΔSCF core-level binding energy from a ground state and a core-hole run (40 atoms, 54 k-points, spin-polarised): 87 s on 16 vCPUs (AMD EPYC).", "Together these used 34 vCPU-hours."]}}